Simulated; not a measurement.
{"subject": "A step of wet etching: the Si–O bond of Si(NH₂)₂(OH)–OSiH₃, attacked in water by F⁻, with 3 further water molecules", "context": "The cluster is a free molecule that stands for one site of silicon oxynitride, with no lattice to hold it. The etchant is met in ammonium fluoride and buffered HF. Clusters and etchants are crossed systematically, so this needn't be a workable etch, and one step's rate isn't a film's etch rate.", "cluster_smiles": "N[Si:1](N)(O)[O:2][SiH3]", "etchant_smiles": "[F-:3]", "numbered_atoms": "1 is the centre, 2 leaves it, and 3 or an atom like it attacks. Protons on N, O, S and halogens are free to move, so the names are of the starting forms.", "total_charge": -1, "method": {"search": "A learned potential (OrbMol-v2), with a correction for the solvent that we fitted to DFT, searched at random for the complexes, intermediates and saddles, with protons passing directly or by way of the other molecules. It kept only paths on which the named etchant breaks the named bond, though a water may bind the centre too, and which leave the cluster's other bonds whole. So an attack by another of the molecules, on another bond or on a capping group may be faster. Most of that search ran on a quicker network that we taught to copy the potential, which then refined the lowest. All structures are closed shells, so no path by way of radicals, or of the solid's own electrons and holes, was searched.", "structures_and_vibrations": "B3LYP-D4 in PySCF, in a C-PCM continuum of water with SMD's radii (but at least 2 Å for metals), then converged the lowest candidates, followed each saddle downhill to both its ends by relaxations in short steps, and gave the vibrations, by differences of its forces. Its basis is def2-SVP on H to F, and def2-TZVP on heavier atoms without the main groups' f functions, with diffuse functions on N, chalcogens and halogens. Every structure, vibration and energy here is from DFT or beyond. ", "energies": "Final energies are single points by PySCF, in the def2-TZVPD basis with density fitting, in SMD's continuum of water at 25 °C, with SMD18's radii for Br and I and at least 2 Å for each metal. Elements past Kr have def2's scalar-relativistic core potentials, and there is no other relativity, no spin–orbit coupling and no counterpoise correction. The second continuum is C-PCM, with 1.2 times the van der Waals radii (1.32 Å for H, and at least 2.4 Å for metals) and no surface tensions. The values in a vacuum are on the same structures. There most ions with two or more negative charges don't bind their last electrons, which only the basis holds in. CCSD(T) is a composite estimate of its basis limit in a vacuum, with ωB97M-V's solvation energy added: Hartree–Fock in quadruple zeta, MP2's correlation extrapolated from triple and quadruple zeta (both by PySCF), and Psi4's DLPNO-CCSD(T) less its local MP2 in triple zeta, with its normal cut-offs, but for a tight one on pairs and looser ones on triples. The bases are jun-cc-pV(n+d)Z for H, B to F and Al to Cl, cc-pwCVnZ for the d block, and aug-cc-pwCVnZ less its highest diffuse shell for the heavier p block, with core potentials from Cu on. The d block's outer cores and the heavier p block's d shells are correlated, and other cores are frozen. On 14 small reactions of ours, the local approximation was 0.014 eV (0.6% of their mean size) from canonical CCSD(T) on average, and at most 0.04 eV (3%), and bound every complex a little too weakly.", "charges_and_bond_orders": "Charges, Wiberg's bond orders (both in intrinsic atomic orbitals) and frontier levels are ωB97M-V's in SMD. Atoms are numbered by their lines in that point's own structure, and angles are in degrees.", "free_energies": "A free energy adds to each method's energy the zero-point and thermal terms of a rigid rotor and harmonic oscillator, with Grimme's free-rotor entropy for soft modes, at 1 mol/L. Each state is the lowest arrangement that was found for it, with no symmetry number or entropy of conformers, so values are for one bond. Changes of conformer and of hydrogen bonds, the moves of protons away from an intermediate's centre or within the reactants' and products' complexes, and a metal's uptake of water are all taken to be fast.", "barriers_and_rates": "The barrier is the largest rise in free energy along the path, from the separate reactants, their complex, or any intermediate that is reached before that rise's top. B3LYP-D4, with estimated thermal terms, judges which minima off the path are so reached. But where such a minimum seemed deep enough to raise the barrier, and its way in lay within about 30 kJ/mol of that top, ωB97M-V at 25 °C settles it for all methods. Every method's barrier is along the path that is lowest by ωB97M-V, which needn't be its own lowest. Rates are Eyring's, with no tunnelling or recrossing. The continuum is that of pure water at 25 °C at every temperature, which is a rough stand-in for a hot or concentrated bath, and its own entropy is counted in the energy. Bringing molecules together costs a gas's entropy here, so a barrier from the separate reactants probably grows too fast with temperature, by roughly 15 kJ/mol in 100 K, and these rates give no reliable activation energy."}, "known_errors": "These calculations missed their check against measurements, in every method. On 31 measured rates of molecules in water, ωB97M-V's barriers are 13 kJ/mol (17%) off on average, which is over a hundredfold in rate. It orders 49 of 53 clearly different pairs of molecules' rates rightly, but its differences are about as far off as the measured ones are large. Against 19 etch rates of Si, Ge and their compounds, each taken as one site's barrier, it's 27 kJ/mol (30%) off, and orders only 16 of 21 clear pairs rightly, so it doesn't predict selectivities. Its 22 activation energies are 30 kJ/mol (51%) too low on average. No molecule tested an oxidation, fluoride's attack on Si, or any bond of Si or Ge but Si–O, and nothing tested HfO₂, ZrO₂, a low-k film or any III–V compound but AlN. For Si–O bonds, ωB97M-V's barriers are 13 kJ/mol (19%) too high on average for four methylsiloxanes with H₃O⁺ and OH⁻, but 30 (30%) too low against six etch rates of silica. In our own tests, three new searches in place of the one, with an earlier and less thorough way of following them up, moved 102 barriers by 4 kJ/mol (6%) on average, 13 of them by over 10, and by at most 26. Converging and vibrating the structures again in a triple-zeta basis on every atom moved 21 smaller cases' barriers by 1.2 kJ/mol (1.4%) on average, and by at most 4. The forces leave out the grid's response. Adding it, on a finer grid, moved 34 structures' free energies by 0.3 kJ/mol on average (0.4% of a typical barrier), and by at most 3.", "separate_reactants": {"about": "The zero of every level is the cluster alone at 1 mol/L, and the etchant together with its waters at 1 mol/L, each in the continuum.", "cluster": {"centre": "Si2", "centre's_charge": 1.85, "centre's_neighbours": [{"atoms": "Si2–O5", "group": "O(Si), which leaves", "length_ang": 1.643, "bond_order": 0.69, "charge": -1.02, "hydrogen_bonds_accepted": 0}, {"atoms": "Si2–N1", "group": "NH₂", "length_ang": 1.702, "bond_order": 0.82, "charge": -1.06, "hydrogen_bonds_accepted": 0, "angle_from_the_leaving_atom": 107}, {"atoms": "Si2–N3", "group": "NH₂", "length_ang": 1.7, "bond_order": 0.83, "charge": -1.06, "hydrogen_bonds_accepted": 0, "angle_from_the_leaving_atom": 117}, {"atoms": "Si2–O4", "group": "OH", "length_ang": 1.658, "bond_order": 0.72, "charge": -0.92, "hydrogen_bonds_accepted": 0, "angle_from_the_leaving_atom": 101}], "highest_filled_eV": -9.888, "lowest_empty_eV": 0.752}, "etchant_with_its_waters": {"molecules": "F⁻ + 3 H₂O", "highest_filled_eV": -11.043, "imaginary_modes_counted_as_real_per_cm": ["44i"]}}, "mechanism": "associative: the centre takes a new group, and the bond breaks afterwards", "lowest_path_found": [{"point": "the reactants' complex", "molecules": "Si₂H₈N₂O₂ + F⁻ + 3 H₂O", "free_energy_at_25_C_kJ_per_mol": {"ωB97M-V": 26.1, "PBE0-D3(BJ)": 18.8, "r²SCAN-D4": 14.6, "LC-ωPBE-D3(BJ)": 29.7, "CCSD(T)": 30.1, "ωB97M-V in C-PCM": 24.5}, "energy_without_thermal_terms_by_ωB97M-V_kJ_per_mol": -52.9, "centre": "Si2", "centre's_charge": 1.85, "centre's_neighbours": [{"atoms": "Si2–O5", "group": "O(Si), which leaves", "length_ang": 1.646, "bond_order": 0.7, "charge": -1.02, "hydrogen_bonds_accepted": 0}, {"atoms": "Si2–N1", "group": "NH₂", "length_ang": 1.724, "bond_order": 0.77, "charge": -1.03, "hydrogen_bonds_accepted": 1, "angle_from_the_leaving_atom": 110}, {"atoms": "Si2–N3", "group": "NH₂", "length_ang": 1.726, "bond_order": 0.76, "charge": -1.03, "hydrogen_bonds_accepted": 1, "angle_from_the_leaving_atom": 113}, {"atoms": "Si2–O4", "group": "OH", "length_ang": 1.626, "bond_order": 0.8, "charge": -0.95, "hydrogen_bonds_accepted": 0, "angle_from_the_leaving_atom": 105}]}, {"point": "saddle 1", "what": "Between the two ends of its descents, Si2–F7 forms.", "unstable_mode_per_cm": "132i", "that_mode_mostly_changes": ["Si2–F7"], "free_energy_at_25_C_kJ_per_mol": {"ωB97M-V": 56.4, "PBE0-D3(BJ)": 56.0, "r²SCAN-D4": 49.6, "LC-ωPBE-D3(BJ)": 62.9, "CCSD(T)": 62.8, "ωB97M-V in C-PCM": 55.8}, "energy_without_thermal_terms_by_ωB97M-V_kJ_per_mol": -22.5, "centre": "Si2", "centre's_charge": 1.84, "centre's_neighbours": [{"atoms": "Si2–O5", "group": "O(Si), which leaves", "length_ang": 1.663, "bond_order": 0.67, "charge": -1.03, "hydrogen_bonds_accepted": 0}, {"atoms": "Si2–N1", "group": "NH₂", "length_ang": 1.735, "bond_order": 0.75, "charge": -1.01, "hydrogen_bonds_accepted": 1, "angle_from_the_leaving_atom": 101}, {"atoms": "Si2–N3", "group": "NH₂", "length_ang": 1.73, "bond_order": 0.76, "charge": -1.01, "hydrogen_bonds_accepted": 1, "angle_from_the_leaving_atom": 103}, {"atoms": "Si2–O4", "group": "OH", "length_ang": 1.663, "bond_order": 0.72, "charge": -0.93, "hydrogen_bonds_accepted": 0, "angle_from_the_leaving_atom": 101}, {"atoms": "Si2–F7", "group": "F", "length_ang": 2.433, "bond_order": 0.14, "charge": -0.76, "hydrogen_bonds_accepted": 1, "angle_from_the_leaving_atom": 177}], "other_imaginary_modes_counted_as_real_per_cm": ["11i"]}, {"point": "intermediate 1", "what": "an adduct", "molecules": "Si₂H₈N₂O₂F⁻ + 3 H₂O", "free_energy_at_25_C_kJ_per_mol": {"ωB97M-V": 29.3, "PBE0-D3(BJ)": 29.4, "r²SCAN-D4": 21.6, "LC-ωPBE-D3(BJ)": 36.6, "CCSD(T)": 30.3, "ωB97M-V in C-PCM": 25.7}, "energy_without_thermal_terms_by_ωB97M-V_kJ_per_mol": -58.2, "centre": "Si2", "centre's_charge": 1.83, "centre's_neighbours": [{"atoms": "Si2–O5", "group": "O(Si), which leaves", "length_ang": 1.779, "bond_order": 0.5, "charge": -1.03, "hydrogen_bonds_accepted": 1}, {"atoms": "Si2–N1", "group": "NH₂", "length_ang": 1.762, "bond_order": 0.71, "charge": -1.0, "hydrogen_bonds_accepted": 1, "angle_from_the_leaving_atom": 91}, {"atoms": "Si2–N3", "group": "NH₂", "length_ang": 1.757, "bond_order": 0.72, "charge": -1.01, "hydrogen_bonds_accepted": 1, "angle_from_the_leaving_atom": 91}, {"atoms": "Si2–O4", "group": "OH", "length_ang": 1.697, "bond_order": 0.68, "charge": -0.92, "hydrogen_bonds_accepted": 0, "angle_from_the_leaving_atom": 91}, {"atoms": "Si2–F7", "group": "F", "length_ang": 1.764, "bond_order": 0.45, "charge": -0.68, "hydrogen_bonds_accepted": 0, "angle_from_the_leaving_atom": 179}]}, {"point": "saddle 2", "what": "Between the two ends of its descents, Si2–O5 breaks.", "unstable_mode_per_cm": "69i", "that_mode_mostly_changes": ["Si2–O5"], "free_energy_at_25_C_kJ_per_mol": {"ωB97M-V": 67.7, "PBE0-D3(BJ)": 66.5, "r²SCAN-D4": 56.2, "LC-ωPBE-D3(BJ)": 76.9, "CCSD(T)": 70.9, "ωB97M-V in C-PCM": 65.3}, "energy_without_thermal_terms_by_ωB97M-V_kJ_per_mol": -6.4, "centre": "Si2", "centre's_charge": 1.88, "centre's_neighbours": [{"atoms": "Si2–O5", "group": "O(Si), which leaves", "length_ang": 2.693, "bond_order": 0.1, "charge": -1.06, "hydrogen_bonds_accepted": 2}, {"atoms": "Si2–N1", "group": "NH₂", "length_ang": 1.73, "bond_order": 0.75, "charge": -1.02, "hydrogen_bonds_accepted": 1, "angle_from_the_leaving_atom": 78}, {"atoms": "Si2–N3", "group": "NH₂", "length_ang": 1.703, "bond_order": 0.82, "charge": -1.05, "hydrogen_bonds_accepted": 0, "angle_from_the_leaving_atom": 80}, {"atoms": "Si2–O4", "group": "OH", "length_ang": 1.637, "bond_order": 0.76, "charge": -0.94, "hydrogen_bonds_accepted": 0, "angle_from_the_leaving_atom": 80}, {"atoms": "Si2–F7", "group": "F", "length_ang": 1.642, "bond_order": 0.57, "charge": -0.62, "hydrogen_bonds_accepted": 0, "angle_from_the_leaving_atom": 177}]}, {"point": "the products' complex", "molecules": "SiH₇N₂O₂F + SiH₃O⁻ + 2 H₂O", "free_energy_at_25_C_kJ_per_mol": {"ωB97M-V": 15.4, "PBE0-D3(BJ)": 12.7, "r²SCAN-D4": 2.4, "LC-ωPBE-D3(BJ)": 21.4, "CCSD(T)": 16.2, "ωB97M-V in C-PCM": 17.8}, "energy_without_thermal_terms_by_ωB97M-V_kJ_per_mol": -71.9, "centre": "Si2", "centre's_charge": 1.85, "centre's_neighbours": [{"atoms": "Si2–O5", "group": "O(Si), which leaves", "length_ang": 3.826, "bond_order": 0, "charge": -1.09, "hydrogen_bonds_accepted": 2}, {"atoms": "Si2–N1", "group": "NH₃", "length_ang": 2.004, "bond_order": 0.4, "charge": -0.77, "hydrogen_bonds_accepted": 0}, {"atoms": "Si2–N3", "group": "NH₂", "length_ang": 1.744, "bond_order": 0.74, "charge": -1.03, "hydrogen_bonds_accepted": 1}, {"atoms": "Si2–O4", "group": "OH", "length_ang": 1.685, "bond_order": 0.69, "charge": -0.93, "hydrogen_bonds_accepted": 0}, {"atoms": "Si2–F7", "group": "F", "length_ang": 1.715, "bond_order": 0.49, "charge": -0.66, "hydrogen_bonds_accepted": 0}, {"atoms": "Si2–O10", "group": "OH", "length_ang": 1.652, "bond_order": 0.75, "charge": -0.96, "hydrogen_bonds_accepted": 0}]}], "barrier": {"at_25_C_kJ_per_mol": {"ωB97M-V": 67.7, "PBE0-D3(BJ)": 66.5, "r²SCAN-D4": 56.2, "LC-ωPBE-D3(BJ)": 76.9, "CCSD(T)": 70.9, "ωB97M-V in C-PCM": 65.3}, "range_over_the_methods_kJ_per_mol": 20.7, "that_range_as_percent_of_ωB97M-V's_barrier": 31, "by_ωB97M-V_it_runs": "from the separate reactants to saddle 2", "its_parts_by_ωB97M-V_kJ_per_mol": {"energy_in_a_vacuum": -75.5, "the_continuum": 69.1, "zero_point_energy": 12.4, "thermal_enthalpy": -5.7, "minus_T_times_entropy": 67.4}, "the_same_rise_by_the_structures'_B3LYP-D4_kJ_per_mol": 78.0}, "rates": [{"celsius": 25, "barrier_by_ωB97M-V_kJ_per_mol": 67.7, "log10_of_the_rate_per_second_with_1_mol_per_L_of_etchant": {"ωB97M-V": 0.9, "PBE0-D3(BJ)": 1.1, "r²SCAN-D4": 2.9, "LC-ωPBE-D3(BJ)": -0.7, "CCSD(T)": 0.4, "ωB97M-V in C-PCM": 1.4}, "log10_of_the_dilute_rate_constant_from_the_separate_reactants_by_ωB97M-V_L_per_mol_s": 0.9}, {"celsius": 80, "barrier_by_ωB97M-V_kJ_per_mol": 79.7, "log10_of_the_rate_per_second_with_1_mol_per_L_of_etchant": {"ωB97M-V": 1.1, "PBE0-D3(BJ)": 1.3, "r²SCAN-D4": 2.8, "LC-ωPBE-D3(BJ)": -0.3, "CCSD(T)": 0.6, "ωB97M-V in C-PCM": 1.4}}], "net_reaction": {"about": "That bond's reaction with the neutral reagent, between separate molecules in the continuum with no explicit water, each at 1 mol/L but for water, which is pure. Against eight measured equilibria, ωB97M-V's net reactions are 28 kJ/mol (109%) too favourable for the four in which HF replaces a borate's OH, and 6 (47%) off on average for the rest. Against the NBS tables (Wagman et al., J. Phys. Chem. Ref. Data 11, Suppl. 2, 1982), ωB97M-V in SMD hydrates a lone HF 14 kJ/mol (43%) too weakly, and a water 4 kJ/mol (16%) too strongly, which by itself makes the side with HF too high.", "smiles": "F + N[Si](N)(O)O[SiH3] >> N[Si](N)(O)F + O[SiH3]", "free_energy_at_25_C_kJ_per_mol": {"ωB97M-V": -36.8, "PBE0-D3(BJ)": -34.5, "r²SCAN-D4": -38.9, "LC-ωPBE-D3(BJ)": -34.2, "CCSD(T)": -34.3, "ωB97M-V in C-PCM": -33.5}, "energy_without_thermal_terms_by_ωB97M-V_kJ_per_mol": -30.0}, "other_saddles_or_held_points": {"about": "These are the structures' own B3LYP-D4 energies, with no thermal terms, above the reactants' complex. None is on the paths above.", "list": [{"between": ["the reactants' complex", "an adduct"], "is_a_saddle": true, "energy_kJ_per_mol": 51.2, "changing_bonds_ang": ["Si–F 2.45"]}, {"between": ["the products' complex", "an adduct"], "is_a_saddle": true, "energy_kJ_per_mol": 78.7, "changing_bonds_ang": ["Si–O 2.35"]}]}, "starts_in_the_search": 9111, "series": ["Si–OSiH₃, with OH or NH₂ on the centre, in which what changes is the number of NH₂ groups on the centre", "Si(NH₂)₂(OH)–OSiH₃ with each etchant"], "structures_ang": {"the separate cluster": ["N 0.724 0.107 1.628", "Si -0.572 0.125 0.525", "N -0.948 1.754 0.217", "O -1.983 -0.631 0.955", "O -0.111 -0.798 -0.753", "Si 1.092 -1.103 -1.828", "H 1.263 -0.742 1.788", "H 0.705 0.691 2.461", "H -1.824 2.013 -0.232", "H -0.217 2.435 0.027", "H -2.483 -0.242 1.688", "H 0.589 -2.088 -2.815", "H 2.276 -1.665 -1.131", "H 1.488 0.143 -2.530"], "the reactants' complex": ["N 0.392 1.222 -1.420", "Si 0.299 -0.401 -0.845", "N -1.361 -0.673 -0.460", "O 1.234 -0.658 0.459", "O 0.865 -1.439 -1.992", "Si 1.562 -2.902 -2.259", "F 1.184 0.848 2.472", "O 0.218 2.809 0.984", "O -1.207 0.299 3.452", "O -2.313 1.530 1.114", "H 1.228 1.480 -1.945", "H -0.426 1.571 -1.923", "H -2.016 -0.690 -1.244", "H -1.551 -1.483 0.133", "H 1.201 -0.048 1.271", "H 2.929 -2.938 -1.684", "H 1.637 -3.114 -3.723", "H 0.751 -3.983 -1.644", "H 0.617 2.154 1.614", "H 0.332 2.365 0.108", "H -0.280 0.476 3.148", "H -1.744 0.695 2.734", "H -2.031 0.764 0.551", "H -1.522 2.115 1.100"], "saddle 1": ["N -0.141 1.019 -1.033", "Si -0.915 -0.183 -0.049", "N 0.142 -1.391 0.597", "O -2.411 -0.701 -0.556", "O -1.313 0.708 1.297", "Si -2.570 1.055 2.286", "F -0.471 -1.514 -2.036", "O 2.870 -0.781 0.217", "O 2.090 -1.571 -2.447", "O 2.341 1.941 -0.182", "H 0.030 0.712 -1.991", "H -0.652 1.903 -1.063", "H 0.170 -2.260 0.066", "H -0.007 -1.598 1.585", "H -2.269 -1.238 -1.358", "H -3.645 1.768 1.550", "H -2.072 1.928 3.377", "H -3.140 -0.182 2.879", "H 2.855 0.197 0.123", "H 1.920 -0.993 0.426", "H 2.458 -1.302 -1.580", "H 1.101 -1.557 -2.303", "H 2.200 2.415 0.651", "H 1.430 1.625 -0.456"], "intermediate 1": ["N -0.120 1.158 -1.201", "Si -0.572 -0.517 -0.897", "N 0.570 -1.646 -0.185", "O -2.109 -1.057 -1.373", "O -1.199 -0.096 0.713", "Si -2.686 -0.173 1.374", "F 0.070 -0.926 -2.489", "O 2.836 -0.334 0.828", "O 2.517 1.897 -0.797", "O 0.773 0.776 2.453", "H -0.133 1.434 -2.182", "H -0.628 1.851 -0.654", "H 0.935 -2.367 -0.805", "H 0.285 -2.066 0.698", "H -2.125 -1.386 -2.283", "H -3.685 0.660 0.651", "H -2.590 0.348 2.764", "H -3.216 -1.561 1.452", "H 2.891 0.466 0.257", "H 2.066 -0.833 0.432", "H 1.563 1.609 -0.942", "H 2.929 1.843 -1.672", "H 0.050 0.489 1.848", "H 1.579 0.431 2.012"], "saddle 2": ["N -1.514 -1.080 0.166", "Si -1.223 0.417 0.984", "N -0.262 0.547 2.384", "O -1.086 1.667 -0.064", "O 1.201 -0.123 -0.060", "Si 2.218 -1.236 0.497", "F -2.720 0.668 1.613", "O 0.538 -0.275 -2.667", "O 1.532 2.402 -0.371", "O -2.322 -0.607 -2.464", "H -0.675 -1.592 -0.100", "H -0.436 -0.365 -2.683", "H 0.718 0.286 2.382", "H -0.693 0.396 3.294", "H -0.188 2.057 -0.191", "H 3.504 -1.298 -0.266", "H 1.638 -2.617 0.446", "H 2.598 -1.006 1.929", "H -2.156 -1.714 0.644", "H 0.769 -0.228 -1.698", "H 1.882 2.792 0.444", "H 1.552 1.397 -0.221", "H -2.132 -0.752 -1.493", "H -2.745 0.264 -2.505"], "the products' complex": ["N 0.876 0.211 -0.939", "Si 1.384 0.819 0.902", "N 2.219 -0.698 1.109", "O 2.089 2.127 0.109", "O -2.257 0.279 -0.140", "Si -2.750 1.245 -1.326", "F 1.907 1.368 2.440", "O -1.190 -2.026 -0.594", "O 0.200 -2.646 1.737", "O -0.203 0.954 1.340", "H 0.317 0.917 -1.425", "H 1.701 0.049 -1.524", "H 0.915 -1.974 1.603", "H 2.913 -0.737 1.853", "H 2.527 2.744 0.713", "H -3.550 0.532 -2.372", "H -1.606 1.885 -2.061", "H -3.606 2.379 -0.853", "H -0.363 -2.525 0.941", "H -1.694 -1.155 -0.447", "H 0.323 -0.657 -0.946", "H -1.759 -2.582 -1.144", "H 2.567 -1.204 0.296", "H -0.959 0.694 0.728"]}, "run_times": ["search by a learned potential (OrbMol-v2) plus a model of solvation (24 atoms): 675 s on 32 vCPUs (AMD EPYC).", "convergence of saddles, with the descents to their ends, by B3LYP-D4 in C-PCM water, in PySCF, 4 runs (24 atoms): 409 to 788 s each on 8 vCPUs (AMD EPYC).", "relaxation of the lowest candidates by B3LYP-D4 in C-PCM water, in PySCF, 3 runs (24 atoms): 244 to 481 s each on 8 vCPUs (AMD EPYC).", "vibrations by B3LYP-D4 in C-PCM water, in PySCF, 6 runs (14 to 24 atoms): 98 to 675 s each on 16 vCPUs (AMD EPYC, Intel Xeon).", "search by a learned potential (OrbMol-v2) plus a model of solvation, 2 runs (10 to 14 atoms): 141 to 170 s each on 16 vCPUs (AMD EPYC, Intel Xeon).", "relaxation of the lowest candidates by B3LYP-D4 in C-PCM water, in PySCF, 5 runs (2 to 14 atoms): 12 to 174 s each on 4 vCPUs (AMD EPYC, Intel Xeon).", "vibrations by B3LYP-D4 in C-PCM water, in PySCF, 4 runs (2 to 10 atoms): 7 to 106 s each on 4 vCPUs (AMD EPYC, Intel Xeon).", "search by a learned potential (OrbMol-v2) plus a model of solvation, 3 runs (2 to 10 atoms): 11 to 41 s each on 4 vCPUs (AMD EPYC).", "def2-TZVPD single points in PySCF, in four functionals in SMD water, and in ωB97M-V also in C-PCM and a vacuum, 10 runs (2 to 24 atoms): 11 to 763 s each on 4 vCPUs (AMD EPYC, Intel Xeon)."]}